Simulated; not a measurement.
{"material": "amorphous Ga₈₉Al₁₁ oxide", "family": "amorphous oxide semiconductors", "design": {"base": "Ga", "second": "Al", "second_percent": 11, "third": null, "third_percent": 0, "fourth": null, "fourth_percent": 0}, "nominal_atomic_percent": {"Al": 4.4, "Ga": 35.6, "O": 60.0}, "method": "One cell of this glass, which learned potentials quenched from the melt and DFT then relaxed. One cell's values scatter about the glass's. Springs kept the hot anions from pairing. So fast a quench leaves more disorder than a real glass has, and the composition may really crystallise or unmix. VASP then calculated the cells in r²SCAN+rVV10 at one k-point, without spin. A cell counts as relaxed if no force is over 0.15 eV/Å. A learned potential proposes how the ions follow a strain or a field, and directions in which it slides are pinned. That can leave one cell's modulus a fifth too high. The moduli are Voigt's averages, an upper bound. Neighbours are counted within 1.32 times the cation's usual distance to its three nearest anions, and their means are over the cations. The mean bond length averages each kind of bond's median. The formation energy is from the elements' crystals and molecules, whose runs had their own cutoff and k-meshes, with no correction. The electrons' responses are plain r²SCAN's. The spectrum is of independent electrons on a finer mesh, with the empty bands raised by HSE06's shift. Tauc's line is fitted where α is 30,000 to 200,000 per cm, and no gap is given where it ends well below the cells' lowest transitions. The index is at 633 nm, from ε∞ in a finite field, with that spectrum's dispersion.", "check_against_measurements": {"summary": "Against measurements on dense films and bulk glasses of oxides and oxynitrides, this method's mean error, and its root-mean-square error in a change, were: density 1% low and 5% (45 cases); Young's modulus 18% low and 21% (29 cases); index 1% high and 3% (34 cases); dielectric constant κ 3% low and 37% (76 cases); Tauc gap 13% low and 23% (31 cases, and 1 with no value). Over amorphous materials of all sorts, they were 1% high and 2% for 50 bond lengths, and 1% high and 13% for 53 coordination numbers. No formation energy or thermal conductivity was compared.", "properties": {"density": {"bar": "met", "least_change_taken_as_resolved": "12%"}, "Young's modulus": {"bar": "missed, with an error in a change of 21% (23% among films), against a bar of 11% and 64% for predicting no change", "least_change_taken_as_resolved": "26%"}, "refractive index": {"bar": "missed, with an error in a change of 4.1% among films, against a bar of 3.5% and 19% for predicting no change", "least_change_taken_as_resolved": "7%"}, "dielectric constant κ": {"bar": "missed, with an error in a change of 37% (45% among films), against a bar of 15% and 90% for predicting no change", "least_change_taken_as_resolved": "57%"}, "mean bond length": {"bar": "missed, with an error in a change of 2.7% among films, against a bar of 2% and 22% for predicting no change", "least_change_taken_as_resolved": "4%"}, "mean coordination number": {"bar": "missed, with an error in a change of 13% (15% among films), against a bar of 10% and 69% for predicting no change", "least_change_taken_as_resolved": "17%"}}}, "atoms_in_the_cell": {"Al": 4, "Ga": 36, "O": 60}, "density_g_per_cm3": 5.101, "youngs_modulus_gpa": 111.893, "mean_coordination": 4.575, "mean_bond_length_angstrom": 1.881, "formation_energy_ev_per_atom": -2.127, "bulk_modulus_gpa": 113.696, "shear_modulus_gpa": 41.877, "failures": [], "structure_from_the_learned_potential": {"cubic_cell_side_angstrom": 10.554, "positions_angstrom": {"Al": [[2.517, 7.403, 8.529], [10.166, 7.945, 7.627], [5.697, 6.374, 1.522], [4.869, 9.444, 9.664]], "Ga": [[7.004, 8.188, 3.924], [3.529, 4.784, 0.495], [1.63, 2.769, 6.709], [6.838, 8.138, 7.225], [5.794, 0.322, 7.006], [9.321, 9.2, 1.782], [7.628, 2.795, 5.838], [9.059, 0.184, 7.072], [0.818, 3.384, 1.678], [3.737, 8.546, 5.81], [5.243, 1.619, 3.992], [3.548, 4.645, 3.63], [4.588, 2.716, 8.649], [5.958, 5.3, 9.052], [8.783, 4.11, 3.275], [10.519, 8.365, 3.972], [0.893, 6.216, 2.367], [7.62, 8.018, 9.966], [0.941, 4.744, 9.35], [2.538, 1.648, 3.707], [3.048, 7.939, 0.863], [0.388, 5.407, 5.469], [6.267, 5.651, 4.754], [1.038, 10.498, 5.817], [6.277, 2.956, 0.969], [2.644, 0.372, 8.096], [3.508, 5.331, 6.823], [8.549, 5.044, 0.461], [4.188, 9.254, 2.939], [7.722, 2.394, 8.985], [0.278, 1.77, 9.138], [9.158, 1.484, 1.143], [9.563, 0.975, 3.898], [6.615, 0.006, 1.628], [8.738, 5.289, 7.835], [1.634, 0.265, 0.958]], "O": [[10.355, 10.544, 0.943], [7.832, 9.239, 0.741], [6.544, 6.534, 3.129], [2.38, 5.649, 8.698], [2.633, 9.514, 1.715], [1.806, 1.783, 2.048], [1.89, 3.955, 0.205], [0.383, 10.202, 4.066], [1.776, 4.568, 3.013], [6.159, 1.859, 8.177], [4.897, 5.918, 10.396], [4.668, 3.169, 10.474], [7.198, 4.056, 9.829], [8.936, 1.399, 5.573], [10.041, 6.276, 6.895], [7.511, 1.651, 0.248], [10.017, 5.011, 1.842], [8.744, 8.58, 3.59], [2.203, 6.368, 1.025], [6.089, 8.373, 8.994], [0.779, 6.777, 4.297], [3.462, 7.174, 7.038], [7.604, 4.087, 1.798], [1.812, 0.794, 9.752], [8.656, 8.078, 8.463], [0.598, 3.362, 8.165], [3.851, 0.355, 3.861], [6.04, 1.739, 2.374], [3.19, 2.161, 7.581], [5.195, 10.317, 0.538], [7.015, 7.218, 5.539], [7.432, 9.991, 7.148], [1.973, 4.535, 6.037], [4.703, 7.84, 1.652], [10.125, 9.303, 6.416], [9.689, 5.319, 9.515], [7.082, 6.144, 7.89], [6.139, 1.594, 5.586], [6.063, 9.592, 3.227], [1.381, 1.763, 5.123], [5.383, 9.169, 6.246], [9.669, 4.321, 4.851], [4.461, 5.384, 5.105], [4.785, 4.435, 7.862], [4.57, 4.95, 2.104], [3.402, 8.414, 9.679], [7.136, 4.016, 4.529], [10.23, 2.657, 0.185], [3.402, 8.107, 4.125], [0.165, 7.98, 2.093], [4.434, 0.01, 8.381], [8.223, 3.539, 7.413], [3.857, 2.893, 4.065], [0.838, 0.952, 7.411], [9.794, 2.494, 2.795], [2.56, 9.808, 6.532], [7.366, 6.522, 0.496], [9.114, 1.167, 8.646], [1.003, 8.152, 8.547], [8.423, 0.367, 2.545]]}}, "structure_relaxed_by_dft": {"cubic_cell_side_angstrom": 10.521, "positions_angstrom": {"Al": [[2.526, 7.382, 8.493], [10.178, 7.861, 7.517], [5.691, 6.368, 1.5], [4.868, 9.418, 9.641]], "Ga": [[6.945, 8.205, 3.923], [3.502, 4.771, 0.487], [1.655, 2.83, 6.651], [6.904, 8.119, 7.194], [5.855, 0.3, 6.998], [9.317, 9.185, 1.816], [7.622, 2.783, 5.819], [9.176, 0.229, 7.085], [0.797, 3.412, 1.683], [3.791, 8.521, 5.784], [5.201, 1.601, 4.021], [3.551, 4.643, 3.622], [4.515, 2.637, 8.631], [5.914, 5.263, 9.009], [8.752, 4.117, 3.272], [10.39, 8.363, 4.163], [0.88, 6.256, 2.398], [7.644, 8.02, 9.927], [0.916, 4.702, 9.299], [2.501, 1.661, 3.711], [3.03, 7.916, 0.862], [0.397, 5.368, 5.434], [6.28, 5.648, 4.735], [1.067, 10.422, 5.723], [6.197, 2.989, 1.014], [2.6, 0.257, 8.084], [3.54, 5.333, 6.792], [8.517, 5.04, 0.477], [4.17, 9.247, 2.911], [7.656, 2.392, 9.0], [0.233, 1.74, 9.127], [9.111, 1.504, 1.142], [9.547, 1.013, 3.884], [6.602, 0.059, 1.607], [8.693, 5.251, 7.819], [1.62, 0.284, 0.969]], "O": [[10.311, 0.019, 0.92], [7.83, 9.235, 0.742], [6.514, 6.542, 3.111], [2.34, 5.634, 8.634], [2.622, 9.498, 1.712], [1.808, 1.812, 2.036], [1.87, 3.929, 0.184], [0.402, 10.232, 3.968], [1.771, 4.573, 3.012], [6.115, 1.821, 8.185], [4.86, 5.92, 10.344], [4.606, 3.147, 10.447], [7.148, 4.053, 9.822], [8.924, 1.407, 5.561], [10.048, 6.172, 6.905], [7.43, 1.657, 0.301], [9.97, 5.037, 1.864], [8.679, 8.568, 3.561], [2.182, 6.342, 1.017], [6.124, 8.405, 8.952], [0.766, 6.76, 4.31], [3.535, 7.171, 7.047], [7.558, 4.095, 1.81], [1.778, 0.778, 9.698], [8.692, 8.042, 8.402], [0.58, 3.29, 8.098], [3.79, 0.348, 3.891], [5.967, 1.763, 2.397], [3.082, 2.073, 7.577], [5.154, 10.305, 0.547], [7.073, 7.188, 5.518], [7.545, 9.964, 7.06], [2.01, 4.551, 5.993], [4.694, 7.825, 1.632], [10.175, 8.995, 6.1], [9.65, 5.295, 9.489], [7.046, 6.128, 7.861], [6.126, 1.592, 5.596], [6.024, 9.625, 3.221], [1.36, 1.766, 5.163], [5.453, 9.139, 6.202], [9.644, 4.258, 4.863], [4.476, 5.389, 5.09], [4.744, 4.359, 7.836], [4.585, 4.911, 2.081], [3.396, 8.398, 9.64], [7.121, 4.001, 4.508], [10.169, 2.698, 0.176], [3.456, 8.044, 4.106], [0.186, 7.997, 2.162], [4.421, 10.507, 8.337], [8.166, 3.514, 7.414], [3.822, 2.896, 4.117], [0.561, 0.651, 7.386], [9.78, 2.524, 2.774], [2.603, 9.804, 6.459], [7.336, 6.518, 0.48], [9.021, 1.169, 8.713], [1.046, 8.199, 8.415], [8.381, 0.405, 2.555]]}}, "run_times": ["melt and quench on the learned potential PET-MAD-S 1.6 (with VASP's single points, to correct its pressure), 6 runs (100 atoms): 1,587 to 5,128 s each on 16 vCPUs (AMD EPYC, Intel Xeon).", "r²SCAN+rVV10 relaxation in VASP, 6 runs (100 atoms): 608 to 2,477 s each on 16 vCPUs (AMD EPYC, Intel Xeon).", "r²SCAN response to a field in VASP, 4 runs (100 atoms): 1,869 to 3,879 s each on 16 vCPUs (AMD EPYC, Intel Xeon).", "r²SCAN+rVV10 force constants in VASP, 4 runs (100 atoms): 1,196 to 1,874 s each on 16 vCPUs (AMD EPYC, Intel Xeon).", "r²SCAN+rVV10 elastic constants in VASP, 6 runs (100 atoms): 1,347 to 2,829 s each on 16 vCPUs (AMD EPYC, Intel Xeon).", "HSE06 levels in VASP, 4 runs (100 atoms): 310 to 574 s each on 16 vCPUs (AMD EPYC, Intel Xeon).", "r²SCAN optical spectrum in VASP, 4 runs (100 atoms): 1,538 to 4,141 s each on 16 vCPUs (AMD EPYC, Intel Xeon)."]}